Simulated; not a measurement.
{"formula": "C14H16CuN6S2", "space_group": "Cmc2_1", "property": "relaxed structure and formation energy", "method": {"name": "r²SCAN+rVV10", "program": "dft", "known_error": "On molecular and organic crystals with hydrogen in our tests, none with a Hubbard U, it put 14 formation energies 0.1 eV per atom below their measured enthalpies, and made volumes 5% too small, on average. Its competing phases and elements may have used any of our builds. Put on one zero, their energies agreed within 0.13 meV per atom in nine of ten, but about one magnetic run in fifty ended in another state."}, "notes": ["The hull is built from a list of measured and predicted phases of these elements, in the same method. Most of those were relaxed by a learned potential and then loosely by DFT, which in a few left the potential's cell as it was.", "In our tests the cohesive energies of 22 transition metals missed by 0.4 eV per atom on average, and a compound carries its elements' errors in proportion.", "The formation energy leaves out zero-point energy, which matters with so much hydrogen, and in our tests those of compounds rich in N–H bonds lay 0.06 to 0.19 eV per atom below their measured enthalpies.", "An organic compound can lie far above the hull and still keep, since its bonds change only over high barriers.", "The groups are judged by their atoms' distances, and leave out bonds to metals.", "A label such as C1 counts that element's sites, in the structure's order.", "The formation energy is relative to fcc Cu, graphite, N₂ molecules, H₂ molecules and orthorhombic S₈.", "Our list of phases has no other structure of this formula, so none was compared.", "Without a U, the gap in r²SCAN+rVV10 of a compound with moments on an open d shell can be several times too narrow.", "r²SCAN+rVV10 can choose the wrong magnetic order, or give one to a crystal that really has none."], "caution": "Some of these results are doubtful; see the notes after them.", "structure": {"cell": {"a": 17.821, "b": 14.154, "c": 6.515}, "sites": [["Cu", "4a", 0, 0.1286, 0.0018], ["C", "4a", 0, 0.0816, 0.4944], ["C", "4a", 0, 0.3297, 0.8147], ["C", "8b", 0.12, 0.3597, 0.2045], ["C", "8b", 0.1449, 0.1603, 0.8036], ["C", "8b", 0.157, 0.0864, 0.1169], ["C", "8b", 0.2211, 0.1578, 0.7696], ["C", "8b", 0.2337, 0.083, 0.0989], ["C", "8b", 0.2314, 0.3826, 0.419], ["N", "4a", 0, -0.006, 0.0701], ["N", "4a", 0, 0.258, 0.9049], ["N", "8b", 0.1121, 0.1244, 0.9722], ["N", "8b", 0.1571, 0.3905, 0.3899], ["H", "8b", 0.0605, 0.3737, 0.2212], ["H", "8b", 0.1078, 0.1917, 0.6909], ["H", "8b", 0.1275, 0.2842, 0.1771], ["H", "8b", 0.1238, 0.413, 0.5064], ["H", "8b", 0.1289, 0.0577, 0.2508], ["H", "8b", 0.1404, 0.3988, 0.0702], ["H", "8b", 0.2329, 0.4482, 0.7204], ["H", "8b", 0.2432, 0.1868, 0.6283], ["S", "4a", 0, 0.186, 0.3944], ["S", "4a", 0, 0.4294, 0.6918]], "relaxed_in": "r²SCAN+rVV10", "before_relaxation": {"source": "a measured one from the Crystallography Open Database", "space_group": "Cmc2_1", "cell": {"a": 17.93, "b": 14.618, "c": 6.513}, "sites": [["Cu", "4a", 0, 0.1352, 0], ["C", "4a", 0, 0.0736, 0.4799], ["C", "4a", 0, 0.3313, 0.8153], ["C", "8b", 0.119, 0.3603, 0.2131], ["C", "8b", 0.1468, 0.1661, 0.8071], ["C", "8b", 0.1556, 0.0893, 0.1146], ["C", "8b", 0.2221, 0.1607, 0.7737], ["C", "8b", 0.2315, 0.0824, 0.0962], ["C", "8b", 0.232, 0.3831, 0.4198], ["N", "4a", 0, 0.0013, 0.0366], ["N", "4a", 0, 0.2617, 0.9019], ["N", "8b", 0.1122, 0.1308, 0.971], ["N", "8b", 0.1581, 0.3931, 0.3933], ["H", "8b", 0.0665, 0.3787, 0.2206], ["H", "8b", 0.1173, 0.1968, 0.7075], ["H", "8b", 0.1223, 0.2935, 0.207], ["H", "8b", 0.13, 0.411, 0.4908], ["H", "8b", 0.1323, 0.064, 0.2326], ["H", "8b", 0.1418, 0.3866, 0.0897], ["H", "8b", 0.2402, 0.4457, 0.7022], ["H", "8b", 0.2433, 0.1863, 0.653], ["S", "4a", 0, 0.1797, 0.3985], ["S", "4a", 0, 0.4291, 0.6937]]}}, "values": {"formation_energy_eV_per_atom": -0.028, "energy_above_hull_meV_per_atom": 197, "cohesive_energy_eV_per_atom": 4.76, "band_gap_eV": 1.4, "gap_is_direct": true, "least_direct_gap_eV": 1.4, "density_g_per_cm3": 1.6, "volume_Å3_per_atom": 10.53, "magnetic_order": "ferromagnetic", "kind_of_order_is_decided_in_this_method": false, "net_moment_μB_per_formula_unit": 1.0, "covalent_groups_of_non_metals_per_formula_unit": {"CNS": 2, "C6H8N2": 2}, "dimensions_of_bonding": 1, "is_polar": true, "nearest_neighbours_Å": {"N–H": 1.01, "C–H": 1.08, "C–N": 1.17, "C–S": 1.62, "Cu–N": 1.94}, "neighbours": {"Cu": "4 N (1 at 1.94, 1 at 1.96 and 2 at 2.01 Å) and 1 S at 2.68 Å [CuN₄S square pyramid]", "C1 and C2": "1 N at 1.17 to 1.18 Å and 1 S at 1.62 Å (N–C–S 179 to 180°)", "C3": "3 H (2 at 1.09 and 1 at 1.10 Å) and 1 N at 1.44 Å", "C4 and C5": "1 H at 1.08 Å, 1 N at 1.34 to 1.35 Å and 1 C at 1.37 to 1.38 Å (N–C–C 123°)", "C6 and C7": "1 H at 1.08 Å and 2 C at 1.37 to 1.41 Å (C–C–C 119 to 120°)", "C8": "1 N at 1.34 Å and 2 C at 1.41 Å", "N1 and N2": "1 C at 1.17 to 1.18 Å and 1 Cu at 1.94 to 1.96 Å (C–N–Cu 142 to 169°)", "N3": "2 C at 1.34 and 1.35 Å (118° apart) and 1 Cu at 2.01 Å", "N4": "1 H at 1.01 Å and 2 C at 1.34 and 1.44 Å (C–N–C 123°)", "H1, H2, H3, H5, H6, H7 and H8": "1 C at 1.08 to 1.10 Å", "H4": "1 N at 1.01 Å, facing 1 S at 2.53 Å (N–H···S 154°)", "S1": "1 C at 1.62 Å and 1 Cu at 2.68 Å (C–S–Cu 96°)", "S2": "1 C at 1.62 Å"}, "shortest_distances_of_other_pairs_Å": {"Cu–C": 2.92}, "lowest_mixture_of_other_formulas": [{"formula": "C", "share_of_atoms": 0.333}, {"formula": "(NH4)2S", "space_group": "Fm-3m", "share_of_atoms": 0.282, "formation_energy_eV_per_atom": -0.377, "structure_is_from": "OQMD"}, {"formula": "NH3", "space_group": "P2_13", "share_of_atoms": 0.205, "formation_energy_eV_per_atom": -0.365, "structure_is_from": "the Materials Project"}, {"formula": "C3H6N6", "space_group": "P2_1/c", "share_of_atoms": 0.128, "formation_energy_eV_per_atom": -0.23}, {"formula": "CuS", "space_group": "R-3m", "share_of_atoms": 0.051, "formation_energy_eV_per_atom": -0.291, "structure_is_from": "our own calculations"}], "energy_above_that_mixture_meV_per_atom": 197}, "measured": ["Measured at 103 K: a = 17.930 Å, b = 14.618 Å and c = 6.513 Å (Wang et al., Dalton transactions, 2014; COD 7030833). The relaxed volume is 3.7% smaller. In the measured cell, the relaxed fractional coordinates put every atom within 0.26 Å of its measured place."], "notes_on_the_results": {"notes": ["DFT reaches this structure both by itself and after a learned potential has taken the relaxation's first steps. No distortion of lower symmetry was looked for, except any that an order of spins or orbitals brings, so the crystal may be unstable against one.", "The strongest bonds, judged by their lengths, form chains, and the shortest contact between those is H–H at 2.15 Å. Between atoms other than H it is C–N at 3.23 Å.", "The CuS in the mixture lies 8 meV per atom below a measured form, which is in space group P6_3/mmc (COD 9009723).", "The magnetic order is undecided, since the lowest states are too close to rank with confidence.", "The band gap is direct, at the zone-boundary point k = (1, 0, 0). Both edges of the gap belong to the minority spin. The conduction bands are as low at the zone-boundary point k = (0.5, 0.5, 0), to within 0.01 eV. Here k is in the reciprocal axes of the conventional cell."]}, "run_times": {"relaxation_and_ground_state": ["The learned potential PET-MAD, first guess at the structure, which DFT may not use (78 atoms): 44 s on 4 vCPUs (AMD EPYC).", "r²SCAN+rVV10 single point, 11 runs: from 9 s (78 atoms, 8 k-points, light settings) to 29 s (156 atoms, 6 k-points, spin-polarised, light settings) on 16 vCPUs (AMD EPYC), summing to 3.7 min.", "r²SCAN+rVV10 relaxation, 6 runs (spin-polarised): from 45 s (78 atoms, 8 k-points, 10 steps) to 3.0 min (156 atoms, 32 k-points, 2 steps) on 16 vCPUs (AMD EPYC), summing to 9.5 min.", "r²SCAN+rVV10 single point with band energies, 2 runs (78 atoms, 64 k-points, spin-polarised): 76 s (bands at 20 k-points) and 90 s (bands at 43 k-points) on 16 vCPUs (AMD EPYC).", "Together these used 4.3 vCPU-hours."]}}